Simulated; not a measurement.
{"compound": "Cu(OAc)", "formula": "C2H3CuO2", "g_per_mol": 122.6, "ligands_with_charges_guessed_from_their_bond_lengths": {"OAc": "CC(=O)[O-]"}, "crystal": "The start is a measured structure (at 213 K, F. Albert Cotton et al., 2000, doi:10.1021/ic000663h; COD 4321693). As it's used here, it's in P2_1/m and is made of endless chains, with 4 C2H3CuO2 in a primitive cell.", "method": "Plane-wave PAW DFT in VASP 6.6.1, at 520 eV, without spin–orbit coupling. rev-vdW-DF2 relaxed the crystal, with its cell and in its starting symmetry unless a mode at Γ proved clearly unstable, and the free molecule. r²SCAN-D4, r²SCAN+rVV10 and, in all but the dearest crystals, PBE0-D4 are single points on those structures. The compound is taken to stay this crystal and to evaporate whole: melting, other crystal forms, the loss of a ligand and decomposition weren't calculated, so a value doesn't show that it can be sublimed. Each molecule is in a cube that keeps it over 9 Å from its images, with a dipole correction. The crystal's k-mesh is 3×3×2 for its energies, in a primitive cell of 5.2×5.9×9.9 Å. PBE0's exact exchange is cut off at 7 Å in both phases. No other size of molecule was tried in the vapour. Every method shares rev-vdW-DF2's harmonic vibrations. The crystal has no thermal expansion or disorder, which overstates the entropy of sublimation and the pressure. The gas is ideal, with one conformer and any mirror image. Above its melting point the real pressure is the liquid's, which is lower. The vibrations come from finite differences, of 0.007 Å in the gas and 0.015 Å in the crystal, in a cell of 128 atoms at one k-point, with Phonopy and no dipole–dipole correction. Imaginary modes count as real, and none as under 8 cm⁻¹. By our own approximation, each group that can turn has a weak further spring, so that its entropy tends to a free rotor's and doesn't grow without limit.", "known_errors": ["In a check against measurements, rev-vdW-DF2 met our marks for enthalpies and temperatures, but missed our mark for changes between like compounds. They're mostly halides, carbonyls, cyclopentadienyls and β-diketonates, with no amide or alkoxide. Some vibrations, single points and gases' shapes were redone after its first scores.", "On 69 measured crystals the enthalpy's mean error was 13% in rev-vdW-DF2, 13% in r²SCAN-D4, 19% in r²SCAN+rVV10 and 11% in PBE0-D4, with biases of +8%, +3%, +17% and +3%. Part of that is the measurements', as two of one compound differ by 13% on average, in the 39 that have several. In rev-vdW-DF2 the change between 92 like pairs was off by 14 kJ/mol (81% of its mean size), with the right sign in 40 of the 53 changes of 10 kJ/mol or more.", "On 29, the kelvins at which a measured pressure is reached were off by 8%, 12%, 8% and 12%, in that order of methods, and the pressures by a mean 1.0, 1.6, 1.0 and 1.7 powers of ten. For the 16 metal-organics, hypothetical packings included, log10 of the calculated pressure over the measured one averaged +1.2, +1.9, +0.1 and +2.4, and 9 M(acac)3's entropies of sublimation were 12 to 20% too high, which r²SCAN+rVV10's high enthalpies offset.", "Hypothetical packings were off by 24% in 25 enthalpies and 15% in 6 temperatures, in rev-vdW-DF2. The worst temperature, ZrBr4's, was off by -44%.", "A second DFT program, our DFT code, repeated 44 early crystals' static energies on the same structures. It differed by a mean 1.5% in r²SCAN+rVV10, but was always lower in rev-vdW-DF2: by 4 to 7% for compounds with carbon, and by up to 18% for halides.", "In small crystals, 680 eV (six tested) or finer grids (five) moved the static energies by 0.6% at most. Another 3 Å on the least vacuum and the mesh's least repeat (eleven) moved them by up to 0.3%, or 2% in SbI3. A larger cell for the vibrations moved six crystals' entropies by up to 1.6%, and their lowest optical modes by up to 7%, but in 39 whose first cell had forces of over 0.04 eV/Å it moved the entropy by up to 6%, and in 17 of those a low mode by 10 to 58%. ", "For a random 30 early molecules of over 35 atoms, a longer search of the gas's shapes, from another seed, gained at most 0.6 kJ/mol (0.3% of the static energy). "], "spin": {"net_unpaired_electrons": "0", "about": "No other spin of the crystal's own molecule was calculated."}, "sublimation": [{"change": "Cu(OAc), crystal → Cu(OAc), gas", "static_energy_kJ_per_mol": {"rev-vdW-DF2": 263.0, "r²SCAN-D4": 294.4, "r²SCAN+rVV10": 301.7, "PBE0-D4": 260.3, "range": "41.4 kJ/mol, 15% of their mean size"}, "enthalpy_at_298_K_kJ_per_mol": {"rev-vdW-DF2": 255.4, "r²SCAN-D4": 286.8, "r²SCAN+rVV10": 294.1, "PBE0-D4": 252.7, "range": "41.4 kJ/mol, 15% of their mean size"}, "entropy_at_298_K_and_1_bar_J_per_mol_K": 201, "zero_point_change_kJ_per_mol": -7.4}, {"change": "2 Cu(OAc), crystal → Cu2C4H6O4 (the dimer), gas", "static_energy_kJ_per_mol": {"rev-vdW-DF2": 128.6, "r²SCAN-D4": 157.9, "r²SCAN+rVV10": 168.8, "PBE0-D4": 138.7, "range": "40.2 kJ/mol, 27% of their mean size"}, "enthalpy_at_298_K_kJ_per_mol": {"rev-vdW-DF2": 122.9, "r²SCAN-D4": 152.2, "r²SCAN+rVV10": 163.0, "PBE0-D4": 132.9, "range": "40.1 kJ/mol, 28% of their mean size"}, "entropy_at_298_K_and_1_bar_J_per_mol_K": 205, "zero_point_change_kJ_per_mol": -3.6}], "vapour_pressure_over_the_crystal": {"°C": [25, 150, 200, 250], "log10_Pa": {"r²SCAN-D4": [-10.9, -3.1, -1.2, 0.4], "r²SCAN+rVV10": [-12.8, -4.5, -2.4, -0.7], "PBE0-D4": [-7.6, -0.7, 1.0, 2.3]}, "K_at_which_it_is_133_Pa_(1_Torr)": {"rev-vdW-DF2": 475, "r²SCAN-D4": 594, "r²SCAN+rVV10": 638, "PBE0-D4": 516, "range": "163 K, 29% of their mean size"}, "share_of_the_molecules_there": {"Cu(OAc)": {"rev-vdW-DF2": 1.8e-15, "r²SCAN-D4": 1e-12, "r²SCAN+rVV10": 1.4e-11, "PBE0-D4": 5e-13}, "Cu2C4H6O4 (the dimer)": {"rev-vdW-DF2": 1.0, "r²SCAN-D4": 1.0, "r²SCAN+rVV10": 1.0, "PBE0-D4": 1.0}}}, "parts_of_the_first_static_energy_kJ_per_mol": {"the_D4_term_of_r²SCAN-D4": 30.5, "the_D4_term_of_PBE0-D4": 65.0}, "in_rev-vdW-DF2": {"crystal": {"density_g_per_cm3": 2.656, "lowest_optical_modes_at_Γ_cm-1": "17i 9 30 35 54 56 77 98 104 106 115 122", "space_group": "P2_1/m", "hall_symbol": "-P 2yb", "cell_Å_and_degrees": [5.206, 5.926, 9.947, 90.0, 92.433, 90.0], "fractional_sites": "Cu 0.1597 0.2500 0.9149; Cu 0.5846 0.2500 0.0380; O 0.7183 0.2500 0.8570; O 0.3257 0.2500 0.7499; O 0.0137 0.2500 0.0873; O 0.3984 0.2500 0.2021; C 0.5714 0.2500 0.7503; C 0.6919 0.2500 0.6157; C 0.1537 0.2500 0.1977; C 0.0109 0.2500 0.3257; H 0.9023 0.2500 0.6260; H 0.6260 0.1005 0.5584; H 0.1432 0.2500 0.4145; H 0.8843 0.1010 0.3267"}, "gas": {"Cu(OAc)": {"search": "The learned potential OrbMol-v2 relaxed 24 shaken starts, with its groups turned and its ligands swung about the metal. DFT relaxed the shape that it has in the crystal's start, and the potential's lowest. They ended within 0.3 kJ/mol.", "net_unpaired_electrons": 0, "ligand_atoms_at_bonding_distance": "Cu has 2 O", "dipole_D": 1.26, "symmetry_within_0.3_Å": {"symmetry_number": 1}, "structure_Å": "Cu -0.610 0.653 0.740; O 0.777 -0.838 0.507; O -0.188 0.208 -1.212; C 0.627 -0.670 -0.755; C 1.415 -1.513 -1.724; H 0.719 -2.061 -2.375; H 2.015 -0.856 -2.370; H 2.066 -2.216 -1.194"}, "Cu2C4H6O4 (the dimer)": {"search": "The learned potential OrbMol-v2 relaxed 24 shaken starts, with its groups turned and its ligands swung about the metal. DFT relaxed the shape that it has in the crystal's start, and the potential's lowest. They ended within 0.3 kJ/mol.", "net_unpaired_electrons": 0, "ligand_atoms_at_bonding_distance": "Cu has 2 O (×2)", "dipole_D": 0.0, "symmetry_within_0.3_Å_with_its_nearly_free_rotors_taken_as_round": {"symmetry_number": 4}, "lowest_modes_cm-1": "31 31 54 96 123 154 165 192 193 216 265 301", "structure_Å": "Cu -0.993 0.396 -0.603; Cu 0.993 -0.396 0.603; O -2.010 -0.582 0.605; O -0.164 -1.319 1.726; O 0.164 1.319 -1.726; O 2.011 0.582 -0.605; C -1.429 -1.254 1.530; C 1.429 1.254 -1.530; C -2.308 -2.059 2.449; C 2.308 2.059 -2.449; H -2.443 -3.061 2.011; H -1.834 -2.177 3.430; H -3.296 -1.594 2.542; H 1.834 2.177 -3.430; H 3.296 1.594 -2.542; H 2.443 3.061 -2.011"}}}, "run_times": ["rev-vdW-DF2 relaxation of a crystal and its cell in VASP (32 atoms): 244 s on 16 vCPUs (AMD EPYC).", "rev-vdW-DF2 force constants of a crystal by finite differences in VASP (128 atoms): 3,525 s on 16 vCPUs (AMD EPYC).", "phonons and free energies from the force constants, in Phonopy (32 atoms): 2 s on 4 vCPUs (Intel Xeon).", "single points on a crystal, up to r²SCAN+rVV10, in VASP (32 atoms): 110 s on 16 vCPUs (Intel Xeon).", "single points on a crystal, up to PBE0, in VASP (32 atoms): 1,356 s on 16 vCPUs (AMD EPYC).", "a search of a molecule's shapes, with the learned potential OrbMol-v2, 2 runs (8 to 16 atoms): 19 to 34 s each on 8 vCPUs (AMD EPYC).", "rev-vdW-DF2 relaxation of a molecule in VASP, 4 runs (8 to 16 atoms): 233 to 546 s each on 16 vCPUs (AMD EPYC).", "rev-vdW-DF2 force constants of a molecule by finite differences in VASP, 2 runs (8 to 16 atoms): 1,029 to 1,403 s each on 16 vCPUs (AMD EPYC, Intel Xeon).", "single points on a molecule, up to r²SCAN+rVV10, in VASP, 2 runs (8 to 16 atoms): 249 to 374 s each on 16 vCPUs (AMD EPYC, Intel Xeon).", "single points on a molecule, up to PBE0, in VASP, 2 runs (8 to 16 atoms): 112 to 193 s each on 16 vCPUs (AMD EPYC)."]}